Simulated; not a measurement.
{"series": "Splitting the dimer of ZnClZ, in the gas", "what_changes": "the ligand Z", "about": "These values are gathered from the members' own records, and the series may have further members that aren't given here. A pair of members is compared in the methods that have both. The methods disagree on it if two put it in opposite orders, each by more than any stated margin, and it's otherwise too close to tell if one is within that margin. Signs are counted likewise. A percentage is null where the mean size is within the margin. Agreement between methods doesn't show that they're right.", "quantities": [{"quantity": "the reaction's enthalpy at 298 K, in kJ/mol", "methods_and_checks": ["Single points, in Gaussian bases, on PBE0-D3(BJ) structures, with shared vibrational and spin–orbit terms. CCSD(T) is in a triple-zeta basis, with MP2's correction to quadruple zeta. A member may never have been made. The check that follows covers only the members that are marked as within it. On 20 measured enthalpies of splitting dimers (halides of Li, Na, K, Al, Ga, In, Sn and Fe, and Al2Me6), ωB97M-V is off by a mean of 5 kJ/mol (3.1%), and passes the marks that were set beforehand."], "members": [{"member": "ZnHCl (Z = H)", "note": "The dimer is bridged by 2 Cl.", "ωB97M-V": 74.4, "PBE0-D3(BJ)": 75.9, "r²SCAN-D4": 79.2, "ωB97M(2)": 73.7, "CCSD(T)": 81.2}, {"member": "ZnMeCl (Z = Me)", "note": "The dimer is bridged by 2 Cl.", "ωB97M-V": 64.6, "PBE0-D3(BJ)": 65.7, "r²SCAN-D4": 67.7, "ωB97M(2)": 62.8, "CCSD(T)": 67.0}, {"member": "ZnEtCl (Z = Et)", "note": "The dimer is bridged by 2 Cl.", "ωB97M-V": 69.0, "PBE0-D3(BJ)": 69.7, "r²SCAN-D4": 72.0, "ωB97M(2)": 66.7, "CCSD(T)": 71.0}, {"member": "Zn(vinyl)Cl (Z = vinyl, vinyl)", "note": "The dimer is bridged by 2 Cl.", "ωB97M-V": 74.3, "PBE0-D3(BJ)": 75.1, "r²SCAN-D4": 77.4, "ωB97M(2)": 72.9, "CCSD(T)": 76.4}, {"member": "ZnFCl (Z = F)", "note": "The dimer is bridged by 2 F.", "ωB97M-V": 133.1, "PBE0-D3(BJ)": 127.0, "r²SCAN-D4": 134.9, "ωB97M(2)": 132.1, "CCSD(T)": 145.3}, {"member": "ZnCl2 (Z = Cl)", "note": "The dimer is bridged by 2 Cl.", "ωB97M-V": 84.8, "PBE0-D3(BJ)": 87.0, "r²SCAN-D4": 90.2, "ωB97M(2)": 85.1, "CCSD(T)": 89.3}, {"member": "ZnClBr (Z = Br)", "note": "The dimer is bridged by 2 Cl.", "ωB97M-V": 86.7, "PBE0-D3(BJ)": 89.2, "r²SCAN-D4": 92.1, "ωB97M(2)": 86.4, "CCSD(T)": 90.6}, {"member": "ZnClI (Z = I)", "note": "The dimer is bridged by 2 Cl.", "ωB97M-V": 88.8, "PBE0-D3(BJ)": 91.4, "r²SCAN-D4": 93.9, "ωB97M(2)": 89.4, "CCSD(T)": 93.8}, {"member": "ZnCl(NH2) (Z = NH2, amido)", "note": "The dimer is bridged by 2 NH2.", "ωB97M-V": 162.1, "PBE0-D3(BJ)": 164.2, "r²SCAN-D4": 163.4, "ωB97M(2)": 166.3, "CCSD(T)": 175.7}, {"member": "ZnCl(NMe2) (Z = NMe2, dimethylamido)", "note": "The dimer is bridged by 2 NMe2.", "ωB97M-V": 171.1, "PBE0-D3(BJ)": 171.6, "r²SCAN-D4": 173.2, "ωB97M(2)": 179.2, "CCSD(T)": 194.2}, {"member": "ZnCl(NEtMe) (Z = NEtMe, ethylmethylamido)", "note": "The dimer is bridged by 2 NEtMe. ωB97M-V's reaction energy is 26 kJ/mol below CCSD(T)'s 212 (both electronic), so the main value is unsure.", "ωB97M-V": 178.6, "PBE0-D3(BJ)": 178.0, "r²SCAN-D4": 178.6, "ωB97M(2)": 186.4, "CCSD(T)": 204.9}, {"member": "ZnCl(NEt2) (Z = NEt2, diethylamido)", "note": "The dimer is bridged by 2 NEt2. ωB97M-V's reaction energy is 27 kJ/mol below CCSD(T)'s 203 (both electronic), so the main value is unsure.", "ωB97M-V": 167.0, "PBE0-D3(BJ)": 165.4, "r²SCAN-D4": 162.1, "ωB97M(2)": 173.3, "CCSD(T)": 194.0}, {"member": "ZnCl(OH) (Z = OH, hydroxo)", "note": "The dimer is bridged by 2 OH.", "ωB97M-V": 170.9, "PBE0-D3(BJ)": 165.3, "r²SCAN-D4": 168.2, "ωB97M(2)": 171.8, "CCSD(T)": 188.1}, {"member": "ZnCl(OMe) (Z = OMe, methoxo)", "note": "The dimer is bridged by 2 OMe.", "ωB97M-V": 188.0, "PBE0-D3(BJ)": 182.3, "r²SCAN-D4": 184.8, "ωB97M(2)": 191.5, "CCSD(T)": 206.9}, {"member": "ZnCl(OEt) (Z = OEt, ethoxo)", "note": "The dimer is bridged by 2 OEt.", "ωB97M-V": 188.4, "PBE0-D3(BJ)": 182.4, "r²SCAN-D4": 183.2, "ωB97M(2)": 191.7, "CCSD(T)": 206.3}, {"member": "ZnCl(OiPr) (Z = OiPr, isopropoxo)", "note": "The dimer is bridged by 2 OiPr.", "ωB97M-V": 190.9, "PBE0-D3(BJ)": 184.8, "r²SCAN-D4": 185.5, "ωB97M(2)": 193.1, "CCSD(T)": 208.5}, {"member": "ZnCl(OtBu) (Z = OtBu, tert-butoxo)", "note": "The dimer is bridged by 2 OtBu.", "ωB97M-V": 199.6, "PBE0-D3(BJ)": 193.1, "r²SCAN-D4": 193.7, "ωB97M(2)": 199.8, "CCSD(T)": 215.1}, {"member": "ZnCl(SH) (Z = SH, sulfanyl)", "note": "The dimer is bridged by 2 SH.", "ωB97M-V": 94.6, "PBE0-D3(BJ)": 103.1, "r²SCAN-D4": 102.3, "ωB97M(2)": 97.1, "CCSD(T)": 99.1}, {"member": "ZnCl(SMe) (Z = SMe, methanethiolato)", "note": "The dimer is bridged by 2 SMe.", "ωB97M-V": 126.6, "PBE0-D3(BJ)": 135.6, "r²SCAN-D4": 134.7, "ωB97M(2)": 131.2, "CCSD(T)": 133.1}, {"member": "ZnCl(OAc) (Z = OAc, acetato)", "note": "The dimer is bridged by 2 Cl.", "ωB97M-V": 111.9, "PBE0-D3(BJ)": 112.4, "r²SCAN-D4": 118.3, "ωB97M(2)": 113.2, "CCSD(T)": 115.1}], "agreement": {"margin": 4.0, "all methods": {"on_each_member's_sign": {"agree": 20, "disagree": 0}, "on_each_pair's_order": {"agree": 173, "disagree": 2, "too_close_to_tell": 15}}, "PBE0-D3(BJ) against ωB97M-V": {"on_each_member's_sign": {"agree": 20, "disagree": 0}, "on_each_pair's_order": {"agree": 177, "disagree": 1, "too_close_to_tell": 12}, "mean_difference": -0.31, "mean_absolute_difference_as_percent_of_the_mean_size": 2.7, "mean_absolute_difference_in_changes_between_members_as_percent_of_their_mean_size": 9.1}, "r²SCAN-D4 against ωB97M-V": {"on_each_member's_sign": {"agree": 20, "disagree": 0}, "on_each_pair's_order": {"agree": 179, "disagree": 0, "too_close_to_tell": 11}, "mean_difference": 1.5, "mean_absolute_difference_as_percent_of_the_mean_size": 3.2, "mean_absolute_difference_in_changes_between_members_as_percent_of_their_mean_size": 9.4}, "ωB97M(2) against ωB97M-V": {"on_each_member's_sign": {"agree": 20, "disagree": 0}, "on_each_pair's_order": {"agree": 179, "disagree": 0, "too_close_to_tell": 11}, "mean_difference": 1.92, "mean_absolute_difference_as_percent_of_the_mean_size": 2.0, "mean_absolute_difference_in_changes_between_members_as_percent_of_their_mean_size": 6.3}, "CCSD(T) against ωB97M-V": {"on_each_member's_sign": {"agree": 20, "disagree": 0}, "on_each_pair's_order": {"agree": 176, "disagree": 0, "too_close_to_tell": 14}, "mean_difference": 11.5, "mean_absolute_difference_as_percent_of_the_mean_size": 8.8, "mean_absolute_difference_in_changes_between_members_as_percent_of_their_mean_size": 17.2}}}]}